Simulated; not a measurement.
{"formula": "Na2ScNpS4", "space_group": "P2/m", "property": "relaxed structure and formation energy", "method": {"name": "r²SCAN", "program": "dft", "known_error": "On compounds of Pa to Cm in our tests, with or without rVV10, it missed over 50 measured formation enthalpies by 0.07 to 0.08 eV per atom and 147 volumes by 2.2% on average."}, "notes": ["A learned potential took the relaxation's first steps, and DFT finished it. No distortion of lower symmetry was looked for, except any that an order of spins or orbitals brings, so the crystal may be unstable against one.", "The values with spin–orbit coupling rest on a further run, with no atom moved and the spins started along c. All the others leave it out. With Pa to Cm we haven't tested the coupling's effect on the formation energy against measurement, and it can differ much between functionals and between programs.", "The hull is built from a list of measured and predicted phases of these elements, in the same method. Most of those were relaxed by a learned potential and then loosely by DFT, which in a few left the potential's cell as it was.", "In our tests the cohesive energies of 22 transition metals missed by 0.4 eV per atom on average, and a compound carries its elements' errors in proportion.", "In our tests the cohesive energies of Th to Cm missed by up to 1 eV per atom.", "A label such as Na1 counts that element's sites, in the structure's order.", "The formation energy is relative to bcc Na, hcp Sc (ferromagnetic in r²SCAN, unlike the real metal; the moments lower that metal by about 40 meV per Sc atom), α-Np and orthorhombic S₈.", "Our list of phases has no other structure of this formula, so none was compared.", "A partly filled 5f shell has several states in r²SCAN, and a calculation can end in one that is up to 0.1 eV per atom above the lowest, with another gap and another ranking of the magnetic orders.", "The moments on neptunium are the spins alone, without the orbital moment, which opposes the spin and is usually as large or larger. The real moments on neptunium, and their order, may be quite different, or they may vanish.", "Neptunium has no stable isotope, so this crystal is radioactive.", "Its two gaps alone don't show whether spin–orbit coupling has inverted the bands.", "With spin–orbit coupling a gap in r²SCAN is usually too narrow, unless the bands are inverted, so it needn't be nearer the real one than the gap without.", "r²SCAN can choose the wrong magnetic order, or give one to a crystal that really has none."], "caution": "Some of these results are doubtful; see the notes after them.", "structure": {"cell": {"a": 6.813, "b": 3.928, "c": 6.988, "beta": 108.93}, "sites": [["Na", "1a", 0, 0, 0], ["Na", "1e", 0.5, 0.5, 0], ["Sc", "1f", 0, 0.5, 0.5], ["Np", "1g", 0.5, 0, 0.5], ["S", "2m", 0.2254, 0, 0.7212], ["S", "2n", 0.2392, 0.5, 0.2711]], "relaxed_in": "r²SCAN", "before_relaxation": {"source": "a calculated one from the Alexandria database", "space_group": "P2/m", "cell": {"a": 6.73, "b": 3.904, "c": 7.034, "beta": 108.71}, "sites": [["Na", "1a", 0, 0, 0], ["Na", "1e", 0.5, 0.5, 0], ["Sc", "1f", 0, 0.5, 0.5], ["Np", "1g", 0.5, 0, 0.5], ["S", "2m", 0.2287, 0, 0.7195], ["S", "2n", 0.2468, 0.5, 0.2752]]}}, "values": {"formation_energy_eV_per_atom": -1.948, "energy_above_hull_meV_per_atom": 25, "cohesive_energy_eV_per_atom": 4.74, "band_gap_eV": 0.21, "gap_is_direct": false, "least_direct_gap_eV": 0.24, "density_g_per_cm3": 4.28, "volume_Å3_per_atom": 22.11, "magnetic_order": "ferromagnetic", "kind_of_order_is_decided_in_this_method": false, "net_moment_μB_per_formula_unit": 4.0, "formation_energy_with_spin_orbit_eV_per_atom": -1.926, "band_gap_with_spin_orbit_eV": 0.06, "dimensions_of_bonding": 3, "is_polar": false, "nearest_neighbours_Å": {"Sc–S": 2.63, "Np–S": 2.78, "Na–S": 2.85}, "neighbours": {"Na1": "6 S at 2.85 Å [NaS₆ octahedron, angles 82 to 98°]", "Na2": "6 S (4 at 2.96 and 2 at 2.99 Å) [NaS₆ octahedron, angles 83 to 97°]", "Sc": "6 S (2 at 2.63 and 4 at 2.66 Å) [ScS₆ octahedron, angles 85 to 95°]", "Np": "6 S (4 at 2.78 and 2 at 2.79 Å) [NpS₆ octahedron, angles 84 to 96°]", "S1": "2 Sc at 2.66 Å, 1 Np at 2.79 Å and 3 Na (1 at 2.85 and 2 at 2.96 Å)", "S2": "1 Sc at 2.63 Å, 2 Np at 2.78 Å and 3 Na (2 at 2.85 and 1 at 2.99 Å)"}, "shortest_distances_of_other_pairs_Å": {"Na–Na": 3.93, "Sc–Sc": 3.93, "Np–Np": 3.93, "Sc–Np": 3.93}, "lowest_mixture_of_other_formulas": [{"formula": "NaNpS2", "space_group": "R-3m", "share_of_atoms": 0.5, "formation_energy_eV_per_atom": -1.927, "structure_is_from": "OQMD"}, {"formula": "NaScS2", "space_group": "R-3m", "share_of_atoms": 0.5, "formation_energy_eV_per_atom": -2.018, "structure_is_from": "the Materials Project"}], "energy_above_that_mixture_meV_per_atom": 25}, "notes_on_the_results": {"notes": ["Through its 6 S, Na1 shares edges with 6 Na, 4 Sc and 2 Np, and corners with 6 Np. Through its 6 S, Na2 shares edges with 6 Na, 2 Sc and 4 Np, and corners with 6 Sc. Through its 6 S, Sc shares edges with 6 Na, 2 Sc and 4 Np, and corners with 6 Na. Through its 6 S, Np shares edges with 6 Na, 4 Sc and 2 Np, and corners with 6 Na.", "The magnetic order is undecided, since the states that were compared may fill their orbitals differently.", "The band gap is indirect, from the zone-boundary point k = (0, 0, 0.5) to the zone-boundary point k = (0.5, 0.5, −0.5). Both edges of the gap belong to the majority spin. The least direct gap within one spin lies at Γ. r²SCAN puts the filled 5f levels of neptunium too high and the empty ones too low, so the real gap may be much wider than r²SCAN's. Here k is in the reciprocal axes of the conventional cell.", "A run with spin–orbit coupling can settle in several states, so it was started both afresh and from the saved density of a run without the coupling. The start from the density gives the values with the coupling, since it ended 146 meV per Np atom below the fresh start, which had no gap, or one under 0.05 eV. These starts can't rule out a still lower state. Each run that read the density was on the DFT code, and its time includes a repeat of the run that saved it."]}, "run_times": {"relaxation_and_ground_state": ["The learned potential PET-OMat, first guess at the structure, which DFT may not use (8 atoms): 11 s on 4 vCPUs (Intel Xeon).", "r²SCAN single point, 7 runs (8 atoms, spin-polarised): from 42 s to 73 s (both of those: 120 k-points, light settings) on 4 vCPUs (Intel Xeon), summing to 6.5 min.", "r²SCAN single point, 12 runs (spin-polarised): from 8 s (16 atoms, 60 k-points, light settings) to 2.1 min (16 atoms, 120 k-points) on 16 vCPUs, summing to 9.0 min.", "r²SCAN relaxation, with its SCF unconverged, 2 runs (spin-polarised): 52 s (8 atoms, 120 k-points) and 3.3 min (16 atoms, 60 k-points, 2 steps) on 16 vCPUs (Intel Xeon).", "r²SCAN relaxation, 3 runs (spin-polarised): from 2.1 min (8 atoms, 240 k-points, 4 steps) to 7.6 min (8 atoms, 120 k-points, 6 steps) on 16 vCPUs (Intel Xeon), summing to 13 min.", "r²SCAN single point with band energies, 3 runs (8 atoms, 240 k-points, spin-polarised): from 19 s (bands at 217 k-points) to 38 s (bands at 27 k-points) on 16 vCPUs, summing to 81 s.", "r²SCAN single point with band energies (8 atoms, 72 k-points, bands at 14 k-points, spin-polarised): 73 s on 4 vCPUs (Intel Xeon).", "r²SCAN+SOC single point with band energies (8 atoms, 72 k-points, bands at 14 k-points): 78 s on 16 vCPUs (Intel Xeon).", "r²SCAN+SOC single point with band energies, 2 runs (8 atoms, 72 k-points): 4.8 min (bands at 14 k-points) and 12 min (with a search for the band edges over many further k-points) on 4 vCPUs (Intel Xeon).", "Together these used 9.3 vCPU-hours."]}}